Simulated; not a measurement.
{"material": "amorphous Si₂N₂O", "defect": "Ni in place of Si", "method": "These results are calculated by density functional theory, in the hybrid HSE06 unless a key names another functional. The film is modelled by 6 periodic cells, with no surface, which were chosen from 32 for a low energy, a wide gap and few dangling bonds. First the learned potential PET-MAD-S 1.6 quenched 1 from the melt at about 60 K/ps, with springs to keep hot anions from pairing; learned NEP potentials quenched 5 from the melt at about 4 K/ps and a chosen density, with springs against gas molecules, and the learned PET-MAD-S 1.6 annealed those. r²SCAN then aged each by keeping whichever of over 100 local disturbances lowered it, and r²SCAN+rVV10 relaxed it to zero stress. Plain r²SCAN then relaxed its atoms once more. Each site is a random Si atom of a cell. The film only relaxes about the defect, and isn't melted or annealed with it, so an impurity that was there during growth may be bonded otherwise. Our plane-wave PAW DFT code relaxed each charge at fixed volume and spin, first in r²SCAN (500 eV) from distorted starts and from the neighbouring charges' structures, and then in HSE06 (450 eV) from the best of those, at the k-point (¼, ¼, ¼), with Γ too for the band edges. Spin–orbit coupling and zero-point motion are left out. Charged cells have Kumagai and Oba's correction, and vertical levels that of Gake et al., both in our own code, with the film's dielectric constants from perturbation theory in r²SCAN, at Γ in one to three of its cells. A carrier that is trapped away from the defect gets a point charge of its own, even in a neutral cell. Where such a neutral has one pair and no spin, the defect's point charge is shifted by the dipole of the ions' moves. With a distant carrier the correction is rough, and can be off by more than the error stated below.", "known_error": "In our tests, mostly on vacancies, H and main-group guests in oxides and nitrides, a site's thermodynamic level in HSE06 moved by 0.05 eV in VASP at the same structures (root mean square), by 0.2 in a cell four times as large, and by 0.2 with 60% more starts, which moved a mean of six sites by 0.1. Most hardly moved, and a few by 1 eV or more. Those starts moved HSE06's vertical levels by 0.4 eV, and formation energies in both HSE06 and r²SCAN by 0.2, apart from two sites in Si₃N₄. Where we compared them, HSE06's gaps of such cells lay from about 1.5 eV under measured ones (SiO₂ and AlN) to about 1 over (Nb₂O₅), so whether a level near an edge is in a real film's gap isn't settled.", "check_against_measurements": "We found no measured level of an identified defect in an amorphous nitride. In HSE06, eleven vertical levels in amorphous oxides were 0.9 eV from measured absorption, photoemission and detrapping energies (root mean square), which misses our bar of 0.6, though an absorption also has the attraction that these leave out. The error in a change was 1.2 eV, against 2.1 for predicting none. HSE06's thermodynamic levels in two silicate glasses failed against redox potentials in melts: under 80% of pairs were in order, and changes were worse than predicting none. A melt compensates each charge and these cells don't, and the errors follow the defect's charge, by about 1 eV for each unit.", "definitions": "A level is the Fermi level at which two relaxed charges are equal in energy, whatever barrier lies between them. A vertical level keeps the atoms of its first charge, and has no attraction between electron and hole. Each method's edges are its own highest filled and lowest empty levels of the same cell with nothing added. They can be tail states, and they and the film's own traps can lie on the miscoordinated atoms that a fast quench leaves. U is the level at which a charge gains an electron less that at which it loses one. It is given only at sites where every carrier is on or beside the defect, and the spin on the Ni changes in both steps with no bond between anions made or broken, so its mean needn't be the difference of the mean levels. A carrier counts as spread if under about half of it lies in a sphere of 15 atoms' volume. So small a cell can't hold a shallow, hydrogen-like state. A state with no unpaired electron is spin-restricted. Some vertical levels' final states were also tried with two unpaired electrons, of parallel or opposed spins, and the lowest that is on or beside the defect counts. Each method has its own state of each charge, which is the lowest that it found before any correction, except that one with a spread carrier has to be 0.7 eV lower to count, and one with a carrier trapped elsewhere 0.5 eV. Charges that weren't tried can be lower, as the film itself can trap further carriers. A bond is any contact within 0.45 Å of the covalent radii's sum that no third atom bridges at over 80°. But two cations, or two anions, that have two N or O neighbours in common count as bonded only if they share a filled orbital near the gap. Formation energies have the Fermi level at the method's own valence edge, and exchange atoms with fcc Ni and Si. They leave out what the glass itself gained, where undoing the defect shows a gain. If the Ni held all the change, its formal valence would be the charge plus 4.", "charges_tried": ["+1", "0", "−1", "−2"], "charges_left_out_as_too_large_for_the_cell": ["−3"], "sites": 6, "levels": [{"charges": "+1/0", "above_valence_edge_in_hse06_ev": null, "below_conduction_edge_in_hse06_ev": null, "above_valence_edge_by_site_in_hse06_ev": [0.07, -0.04, -0.29, 0.92, 0.31, null], "above_valence_edge_where_all_carriers_are_on_or_beside_the_defect_in_hse06_ev": {"mean": 0.32, "standard_deviation": 0.53, "sites": 3}, "above_valence_edge_in_r2scan_ev": null, "notes_on_hse06": ["At 2 of the 6 sites it lies below the valence edge, so charge +1 is at best metastable.", "At 2 of the 6 sites the spin changes on the atoms beside the Ni, and hardly on the Ni itself.", "At 1 of the 6 sites a carrier lies mainly on the film's atoms beyond the defect's first neighbours at charge +1 and 0, in a trap that the film has anyway or that the defect made.", "At 1 of the 6 sites a carrier lies mainly on the film's atoms beyond the defect's first neighbours at charge +1, in a trap that the film has anyway or that the defect made.", "At 1 of the 6 sites there is no value, as at charge +1 two holes may do better in the bond that they make in the cell with nothing added, which the search didn't settle."]}, {"charges": "0/−1", "above_valence_edge_in_hse06_ev": {"mean": 1.23, "standard_deviation": 0.67, "sites": 6}, "below_conduction_edge_in_hse06_ev": {"mean": 3.46, "standard_deviation": 0.73, "sites": 6}, "above_valence_edge_by_site_in_hse06_ev": [0.89, 0.89, 1.17, 2.49, 0.59, 1.33], "above_valence_edge_where_all_carriers_are_on_or_beside_the_defect_in_hse06_ev": {"mean": 1.21, "standard_deviation": 0.86, "sites": 4}, "above_valence_edge_in_r2scan_ev": {"mean": 0.78, "standard_deviation": 0.43, "sites": 6}, "notes_on_hse06": ["At 2 of the 6 sites a carrier lies mainly on the film's atoms beyond the defect's first neighbours at charge 0, in a trap that the film has anyway or that the defect made.", "At 1 of the 6 sites the spin changes on the atoms beside the Ni, and hardly on the Ni itself."]}, {"charges": "−1/−2", "above_valence_edge_in_hse06_ev": {"mean": 2.26, "standard_deviation": 0.69, "sites": 6}, "below_conduction_edge_in_hse06_ev": {"mean": 2.42, "standard_deviation": 0.63, "sites": 6}, "above_valence_edge_by_site_in_hse06_ev": [2.51, 2.73, 1.7, 3.17, 1.3, 2.15], "above_valence_edge_in_r2scan_ev": {"mean": 1.93, "standard_deviation": 0.51, "sites": 6}, "notes_on_hse06": ["At 1 of the 6 sites the spin changes on the atoms beside the Ni, and hardly on the Ni itself."]}], "vertical_levels": [{"from_charge": "+1", "to_charge": "0", "above_valence_edge_in_hse06_ev": {"mean": 1.34, "standard_deviation": 0.56, "sites": 3}, "below_conduction_edge_in_hse06_ev": {"mean": 3.51, "standard_deviation": 0.73, "sites": 3}, "above_valence_edge_by_site_in_hse06_ev": [0.87, 1.19, null, 1.96, null, null], "notes_on_hse06": ["At 3 of the 6 sites there is no value, as a carrier lay away from the defect, the orbital nearest the gap wasn't the defect's, the changed state wasn't found on it, a calculation failed, or a relaxed state is in doubt. Any mean leaves such sites out."]}, {"from_charge": "0", "to_charge": "−1", "above_valence_edge_in_hse06_ev": {"mean": 2.09, "standard_deviation": 0.95, "sites": 4}, "below_conduction_edge_in_hse06_ev": {"mean": 2.72, "standard_deviation": 0.98, "sites": 4}, "above_valence_edge_by_site_in_hse06_ev": [1.79, 1.74, null, 3.48, 1.35, null], "notes_on_hse06": ["At 2 of the 6 sites there is no value, as a carrier lay away from the defect, the orbital nearest the gap wasn't the defect's, the changed state wasn't found on it, or a calculation failed. Any mean leaves such sites out."]}, {"from_charge": "−1", "to_charge": "0", "above_valence_edge_in_hse06_ev": {"mean": 0.49, "standard_deviation": 0.67, "sites": 4}, "below_conduction_edge_in_hse06_ev": {"mean": 4.3, "standard_deviation": 0.71, "sites": 4}, "above_valence_edge_by_site_in_hse06_ev": [0.2, 0.09, null, 1.49, null, 0.17], "notes_on_hse06": ["At 2 of the 6 sites there is no value, as a carrier lay away from the defect, the orbital nearest the gap wasn't the defect's, the changed state wasn't found on it, or a calculation failed. Any mean leaves such sites out."]}, {"from_charge": "−1", "to_charge": "−2", "above_valence_edge_in_hse06_ev": {"mean": 3.52, "standard_deviation": 0.76, "sites": 6}, "below_conduction_edge_in_hse06_ev": {"mean": 1.17, "standard_deviation": 0.68, "sites": 6}, "above_valence_edge_by_site_in_hse06_ev": [3.58, 3.68, 2.7, 4.82, 2.84, 3.48], "notes_on_hse06": ["At 1 of the 6 sites it lies within the conduction band."]}, {"from_charge": "−2", "to_charge": "−1", "above_valence_edge_in_hse06_ev": {"mean": 1.47, "standard_deviation": 0.63, "sites": 5}, "below_conduction_edge_in_hse06_ev": {"mean": 3.31, "standard_deviation": 0.61, "sites": 5}, "above_valence_edge_by_site_in_hse06_ev": [1.69, 1.88, null, 2.08, 0.52, 1.17], "notes_on_hse06": ["At 1 of the 6 sites there is no value, as a carrier lay away from the defect, the orbital nearest the gap wasn't the defect's, the changed state wasn't found on it, or a calculation failed. Any mean leaves such sites out."]}], "u_by_charge_in_hse06_ev": {"−1": {"mean": 0.72, "sites": 1}}, "states_in_hse06": [{"charge": "+1", "sites_by_where_its_carriers_lie": null, "sites_where_it_is_the_lowest_of_the_charges_tried_somewhere_in_the_gap": 3, "sites_where_the_lowest_charge_is_unknown_as_one_has_no_energy": 1, "sites_by_unpaired_electrons": null, "sites_by_element_with_most_spin": null, "sites_with_a_new_bond_between_anions": null, "the_guests_spin_and_bonds_are_of": null, "spin_on_the_added_Ni_where_the_state_has_unpaired_electrons": null, "bonds_of_the_added_Ni": null, "formation_energy_in_r2scan_ev": null}, {"charge": "0", "sites_by_where_its_carriers_lie": {"on or beside the defect": 4, "some trapped elsewhere in the film": 2}, "sites_where_it_is_the_lowest_of_the_charges_tried_somewhere_in_the_gap": 5, "sites_where_the_lowest_charge_is_unknown_as_one_has_no_energy": 1, "sites_by_unpaired_electrons": {"4": 3, "2": 2, "0": 1}, "sites_by_element_with_most_spin": {"Ni": 5}, "sites_with_a_new_bond_between_anions": {"N–N": 1}, "the_guests_spin_and_bonds_are_of": "the 4 of these sites with no carrier elsewhere", "spin_on_the_added_Ni_where_the_state_has_unpaired_electrons": {"mean": 1.66, "standard_deviation": 0.51, "sites": 3}, "bonds_of_the_added_Ni": {"N": {"mean_number": 2.8, "mean_length_angstrom": 1.86}, "O": {"mean_number": 1.0, "mean_length_angstrom": 1.95}}, "formation_energy_in_r2scan_ev": {"mean": 5.89, "standard_deviation": 1.12, "sites": 6}}, {"charge": "−1", "sites_by_where_its_carriers_lie": {"on or beside the defect": 6}, "sites_where_it_is_the_lowest_of_the_charges_tried_somewhere_in_the_gap": 5, "sites_where_the_lowest_charge_is_unknown_as_one_has_no_energy": 1, "sites_by_unpaired_electrons": {"1": 4, "3": 2}, "sites_by_element_with_most_spin": {"Ni": 6}, "sites_with_a_new_bond_between_anions": {"N–N": 1}, "spin_on_the_added_Ni_where_the_state_has_unpaired_electrons": {"mean": 1.23, "standard_deviation": 0.5, "sites": 6}, "bonds_of_the_added_Ni": {"N": {"mean_number": 2.8, "mean_length_angstrom": 1.91}, "O": {"mean_number": 1.0, "mean_length_angstrom": 1.9}, "Si": {"mean_number": 0.2, "mean_length_angstrom": 2.28}}, "formation_energy_in_r2scan_ev": {"mean": 6.67, "standard_deviation": 0.81, "sites": 6}}, {"charge": "−2", "sites_by_where_its_carriers_lie": {"on or beside the defect": 6}, "sites_where_it_is_the_lowest_of_the_charges_tried_somewhere_in_the_gap": 5, "sites_where_the_lowest_charge_is_unknown_as_one_has_no_energy": 1, "sites_by_unpaired_electrons": {"2": 6}, "sites_by_element_with_most_spin": {"Ni": 6}, "spin_on_the_added_Ni_where_the_state_has_unpaired_electrons": {"mean": 1.59, "standard_deviation": 0.21, "sites": 6}, "bonds_of_the_added_Ni": {"N": {"mean_number": 2.7, "mean_length_angstrom": 1.97}, "O": {"mean_number": 1.2, "mean_length_angstrom": 2.02}}, "formation_energy_in_r2scan_ev": {"mean": 8.6, "standard_deviation": 0.97, "sites": 6}}], "film": {"cells": 6, "atoms_in_a_cell": {"N": 44, "O": 22, "Si": 44}, "atoms_of_all_its_cells_by_number_of_bonds_in_r2scan": {"N": {"2": 3, "3": 257, "4": 4}, "O": {"2": 128, "3": 4}, "Si": {"4": 259, "5": 5}}, "density_in_r2scan_rvv10_g_per_cm3": 2.84, "static_dielectric_constant_in_r2scan": 6.31, "electronic_dielectric_constant_in_r2scan": 3.33, "gap_in_hse06_ev": 4.68, "gap_in_r2scan_ev": 3.73, "cells_found_to_trap_one_hole_stably_with_nothing_added_in_hse06": "6 of 6", "level_of_that_hole_above_valence_edge_in_hse06_ev": {"mean": 0.44, "standard_deviation": 0.3, "sites": 6}, "cells_found_to_trap_one_electron_stably_with_nothing_added_in_hse06": "6 of 6", "level_of_that_electron_above_valence_edge_in_hse06_ev": {"mean": 3.75, "standard_deviation": 0.5, "sites": 6}}, "run_times": ["a batch of r²SCAN relaxations in our DFT code, 110 runs (110 atoms): 11 to 1,504 s each on 16 vCPUs (AMD EPYC, Intel Xeon).", "a batch of r²SCAN single points in our DFT code, 6 runs (110 atoms): 8 to 13 s each on 16 vCPUs (AMD EPYC).", "a batch of HSE06 relaxations in our DFT code, 42 runs (110 atoms): 51 to 4,292 s each on 16 vCPUs (AMD EPYC).", "a batch of HSE06 single points in our DFT code, 12 runs (110 atoms): 23 to 1,460 s each on 16 vCPUs (AMD EPYC, Intel Xeon).", "a further r²SCAN relaxation in our DFT code: 77 s on 8 vCPUs (Intel Xeon).", "a further HSE06 relaxation in our DFT code: 327 s on 8 vCPUs (Intel Xeon).", "a further HSE06 single point in our DFT code, 4 runs (110 atoms): 295 to 324 s each on 8 vCPUs (Intel Xeon)."]}